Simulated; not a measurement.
{"material": "monolayer PbI₂ on Bi(01-12)", "family": "contacts to monolayer semiconductors", "design": {"channel": "PbI2", "contact": "Bi", "face": "(01-12)"}, "system": "monolayer PbI₂ on Bi(01-12)", "channel": "PbI₂", "contact": "Bi", "contact_structure": "arsenic type", "contact_face": "(01-12)", "method": "One unstrained sheet on a slab of the contact, relaxed in r²SCAN+rVV10 by our DFT code, with 0.1 eV of Gaussian smearing, from a structure that the learned potential PET-MAD had chosen and relaxed. The Fermi level and the electrostatic potential are from r²SCAN+rVV10 single points in our DFT code. The work of separation is from r²SCAN+rVV10 single points on the whole and its two parts, in our DFT code. The free sheet's HSE06 band edges, from our DFT code, with spin–orbit shifts from HSE06 runs with and without the coupling in our DFT code, are placed by the electrostatic potential at the sheet's innermost atoms. The values are the cells' weighted mean. The check against measurements used spin–orbit shifts from r²SCAN+rVV10 in VASP, and wasn't repeated with the shifts that are used here.", "check_against_measurements": {"summary": "Against published spectra of 18 monolayers on clean conductors (such as those of Bruix et al.), hole barriers were 0.20 eV off (root mean square, and 0.64 at worst), and the change from one channel to another 0.13 eV off, while three monolayer transistors' electron barriers (Xing et al. and Liu et al.) were 0.16 to 0.63 eV under the calculated ones. The change from one contact to another is much less sure: in those spectra it was 0.23 eV off, no better than predicting no change (0.20), and in devices, mostly of thicker flakes that were calculated as one sheet, it was 0.34 eV off against 0.42, a gain that rests on one laboratory's series, with only 5 of 14 large calculated changes measured at half their size or more. One more measured contact gave no result, as its relaxation didn't settle. A later comparison, with one spectrum each of MoSSe, WSSe, PtTe₂, phosphorene, arsenene and PbI₂ (such as that of Sakano et al.), was worse: their hole barriers were 0.38 eV off (0.73 for phosphorene), and a change of channel 0.41 eV, against 0.73 for predicting none. Beyond those, only the dichalcogenides of Mo and W, PtSe₂, InSe and GaSe were compared. The other properties, the metallic compounds and most of the other contacts weren't.", "properties": {"electron barrier": {"bar": "missed, with an error of 0.23 eV in a change of contact in spectra, against 0.20 for predicting no change, though it met the bar in devices and, over all the spectra, for a change of channel", "least_change_taken_as_resolved": "0.45 eV"}, "hole barrier": {"bar": "missed, with an error of 0.23 eV in a change of contact in spectra, against 0.20 for predicting no change, though it met the bar in devices and, over all the spectra, for a change of channel", "least_change_taken_as_resolved": "0.45 eV"}}, "failed": {"a barrier's change between two contacts, against spectra": "an error in a change of 0.23 eV, against a bar of 0.40 and 0.20 for predicting no change, though it beat that against devices"}}, "limits": "This is an ideal, clean and static contact to an undoped sheet, unlike a metal that is evaporated straight onto one. The free sheet's edges are moved rigidly, which leaves out the contact's screening of the gap and the mixing of their states. Barriers read from transistors can be far lower. Only pure Fe, Co and Ni have spin, and no charge density wave is looked for, though a contact's free top layer can relax into one. The sheet can shift one thin slab's work function by up to about 0.3 eV.", "caution": "Some of these results are doubtful; see the notes after them.", "definitions": "The electron barrier is the sheet's conduction edge less the Fermi level, and the hole barrier the Fermi level less its valence edge. The spacing is between the two facing planes of atoms. The work of separation parts the two without letting either relax.", "free_sheet": {"structure": "1T", "lattice_A": [4.556, 4.556], "ionisation_energy_eV": 6.732, "electron_affinity_eV": 4.278}, "values": {"electron_barrier_eV": -0.194, "hole_barrier_eV": 2.648, "work_function_of_slab_underside_eV": 4.17, "vacuum_level_change_on_adding_sheet_eV": -0.097, "rigid_work_of_separation_J_per_m2": 0.226, "spacing_between_outer_planes_A": 3.594}, "cells": [{"contact_thickness": "6 planes", "contact_strains": [0.008, -0.0111], "area_A2": 107.84, "weight": 0.5, "values": {"electron_barrier_eV": -0.054, "hole_barrier_eV": 2.508, "work_function_of_slab_underside_eV": 4.286, "vacuum_level_change_on_adding_sheet_eV": -0.073, "rigid_work_of_separation_J_per_m2": 0.223, "spacing_between_outer_planes_A": 3.694}, "largest_force_eV_per_A": 0.038, "structure_from_learned_potential": {"cell_A": [[4.556, 0.0, 0.0], [0.0, 23.672, 0.0], [0.0, 0.0, 27.992]], "symbols": ["I", "Pb", "I", "I", "Pb", "I", "I", "Pb", "I", "I", "Pb", "I", "I", "Pb", "I", "I", "Pb", "I", "Bi", "Bi", "Bi", "Bi", "Bi", "Bi", "Bi", "Bi", "Bi", "Bi", "Bi", "Bi", "Bi", "Bi", "Bi", "Bi", "Bi", "Bi", "Bi", "Bi", "Bi", "Bi", "Bi", "Bi", "Bi", "Bi", "Bi", "Bi", "Bi", "Bi"], "positions_A": [[0.164, 2.929, 20.992], [0.153, 5.557, 19.073], [2.433, 4.26, 17.168], [2.433, 6.911, 20.94], [2.434, 9.476, 18.977], [4.713, 8.104, 17.099], [0.159, 10.882, 20.797], [0.165, 13.462, 18.838], [2.448, 12.044, 16.992], [2.446, 14.786, 20.705], [2.436, 17.437, 18.843], [4.72, 16.117, 16.947], [0.162, 18.699, 20.764], [0.154, 21.352, 18.92], [2.431, 20.094, 16.966], [2.433, 22.602, 20.851], [2.439, 25.316, 19.094], [4.723, 24.066, 17.143], [0.026, 19.209, 13.462], [0.009, 14.484, 13.44], [0.016, 9.786, 13.454], [0.024, 5.046, 13.47], [0.019, 0.309, 13.409], [2.297, 3.064, 13.366], [2.296, 22.001, 13.378], [2.303, 17.241, 13.382], [2.286, 12.509, 13.325], [2.293, 7.803, 13.364], [2.278, 16.828, 10.21], [2.278, 12.094, 10.21], [2.278, 7.359, 10.21], [2.278, 2.625, 10.21], [2.278, 21.563, 10.21], [0.0, 0.584, 10.25], [0.0, 19.522, 10.25], [0.0, 14.787, 10.25], [0.0, 10.053, 10.25], [0.0, 5.318, 10.25], [0.0, 14.719, 7.048], [0.0, 9.984, 7.048], [0.0, 5.25, 7.048], [0.0, 0.515, 7.048], [0.0, 19.453, 7.048], [2.278, 22.147, 7.0], [2.278, 17.412, 7.0], [2.278, 12.678, 7.0], [2.278, 7.943, 7.0], [2.278, 3.209, 7.0]]}, "structure_after_dft": {"cell_A": [[4.556, 0.0, 0.0], [0.0, 23.672, 0.0], [0.0, 0.0, 27.992]], "symbols": ["I", "Pb", "I", "I", "Pb", "I", "I", "Pb", "I", "I", "Pb", "I", "I", "Pb", "I", "I", "Pb", "I", "Bi", "Bi", "Bi", "Bi", "Bi", "Bi", "Bi", "Bi", "Bi", "Bi", "Bi", "Bi", "Bi", "Bi", "Bi", "Bi", "Bi", "Bi", "Bi", "Bi", "Bi", "Bi", "Bi", "Bi", "Bi", "Bi", "Bi", "Bi", "Bi", "Bi"], "positions_A": [[0.168, 2.939, 20.99], [0.163, 5.569, 19.086], [2.44, 4.277, 17.182], [2.44, 6.928, 20.952], [2.441, 9.476, 18.969], [4.718, 8.116, 17.1], [0.163, 10.865, 20.807], [0.168, 13.452, 18.869], [2.449, 12.061, 17.021], [2.446, 14.789, 20.731], [2.442, 17.423, 18.838], [4.722, 16.093, 16.956], [0.166, 18.707, 20.748], [0.161, 21.362, 18.909], [2.434, 20.082, 16.976], [2.436, 22.607, 20.846], [2.443, 25.323, 19.087], [4.725, 24.082, 17.144], [0.009, 19.241, 13.39], [-0.011, 14.512, 13.363], [-0.002, 9.786, 13.374], [0.002, 5.042, 13.379], [-0.012, 0.306, 13.343], [2.278, 3.071, 13.334], [2.269, 22.005, 13.33], [2.287, 17.273, 13.344], [2.265, 12.542, 13.295], [2.279, 7.814, 13.345], [2.278, 16.828, 10.2], [2.278, 12.094, 10.2], [2.278, 7.359, 10.2], [2.278, 2.625, 10.2], [2.278, 21.563, 10.2], [0.0, 0.584, 10.219], [0.0, 19.522, 10.219], [0.0, 14.787, 10.219], [0.0, 10.053, 10.219], [0.0, 5.318, 10.219], [0.0, 14.719, 7.075], [0.0, 9.984, 7.075], [0.0, 5.25, 7.075], [0.0, 0.515, 7.075], [0.0, 19.453, 7.075], [2.278, 22.147, 7.064], [2.278, 17.412, 7.064], [2.278, 12.678, 7.064], [2.278, 7.943, 7.064], [2.278, 3.209, 7.064]]}}, {"contact_thickness": "8 planes", "contact_strains": [0.008, -0.0111], "area_A2": 107.84, "weight": 0.5, "values": {"electron_barrier_eV": -0.334, "hole_barrier_eV": 2.788, "work_function_of_slab_underside_eV": 4.054, "vacuum_level_change_on_adding_sheet_eV": -0.122, "rigid_work_of_separation_J_per_m2": 0.229, "spacing_between_outer_planes_A": 3.495}, "largest_force_eV_per_A": 0.015, "structure_from_learned_potential": {"cell_A": [[4.556, 0.0, 0.0], [0.0, 23.672, 0.0], [0.0, 0.0, 31.051]], "symbols": ["I", "Pb", "I", "I", "Pb", "I", "I", "Pb", "I", "I", "Pb", "I", "I", "Pb", "I", "I", "Pb", "I", "Bi", "Bi", "Bi", "Bi", "Bi", "Bi", "Bi", "Bi", "Bi", "Bi", "Bi", "Bi", "Bi", "Bi", "Bi", "Bi", "Bi", "Bi", "Bi", "Bi", "Bi", "Bi", "Bi", "Bi", "Bi", "Bi", "Bi", "Bi", "Bi", "Bi", "Bi", "Bi", "Bi", "Bi", "Bi", "Bi", "Bi", "Bi", "Bi", "Bi"], "positions_A": [[0.16, 2.963, 24.051], [0.151, 5.59, 22.153], [2.432, 4.292, 20.244], [2.432, 6.894, 24.042], [2.431, 9.509, 22.147], [4.709, 8.185, 20.222], [0.156, 10.853, 24.004], [0.157, 13.5, 22.138], [2.445, 12.14, 20.272], [2.439, 14.804, 24.016], [2.43, 17.429, 22.112], [4.71, 16.127, 20.199], [0.155, 18.719, 24.013], [0.152, 21.34, 22.133], [2.431, 20.042, 20.196], [2.433, 22.668, 24.009], [2.434, 25.326, 22.173], [4.719, 23.995, 20.284], [0.008, 19.188, 16.634], [0.003, 14.452, 16.627], [0.004, 9.731, 16.625], [0.005, 4.991, 16.633], [0.006, 0.273, 16.602], [2.281, 2.952, 16.647], [2.283, 21.908, 16.654], [2.285, 17.156, 16.661], [2.28, 12.414, 16.626], [2.282, 7.691, 16.654], [2.278, 16.828, 13.624], [2.278, 12.094, 13.624], [2.278, 7.359, 13.624], [2.278, 2.625, 13.624], [2.278, 21.563, 13.624], [0.0, 0.584, 13.596], [0.0, 19.522, 13.596], [0.0, 14.787, 13.596], [0.0, 10.053, 13.596], [0.0, 5.318, 13.596], [0.0, 14.719, 10.042], [0.0, 9.984, 10.042], [0.0, 5.25, 10.042], [0.0, 0.515, 10.042], [0.0, 19.453, 10.042], [2.278, 22.147, 10.072], [2.278, 17.412, 10.072], [2.278, 12.678, 10.072], [2.278, 7.943, 10.072], [2.278, 3.209, 10.072], [2.278, 12.609, 7.052], [2.278, 7.875, 7.052], [2.278, 3.14, 7.052], [2.278, 22.078, 7.052], [2.278, 17.344, 7.052], [0.0, 20.037, 7.0], [0.0, 15.303, 7.0], [0.0, 10.568, 7.0], [0.0, 5.834, 7.0], [0.0, 1.099, 7.0]]}, "structure_after_dft": {"cell_A": [[4.556, 0.0, 0.0], [0.0, 23.672, 0.0], [0.0, 0.0, 31.051]], "symbols": ["I", "Pb", "I", "I", "Pb", "I", "I", "Pb", "I", "I", "Pb", "I", "I", "Pb", "I", "I", "Pb", "I", "Bi", "Bi", "Bi", "Bi", "Bi", "Bi", "Bi", "Bi", "Bi", "Bi", "Bi", "Bi", "Bi", "Bi", "Bi", "Bi", "Bi", "Bi", "Bi", "Bi", "Bi", "Bi", "Bi", "Bi", "Bi", "Bi", "Bi", "Bi", "Bi", "Bi", "Bi", "Bi", "Bi", "Bi", "Bi", "Bi", "Bi", "Bi", "Bi", "Bi"], "positions_A": [[0.161, 2.871, 24.022], [0.161, 5.622, 22.305], [2.443, 4.427, 20.342], [2.441, 6.846, 24.249], [2.437, 9.496, 22.368], [4.708, 8.26, 20.41], [0.156, 10.832, 24.25], [0.168, 13.452, 22.36], [2.454, 12.099, 20.502], [2.449, 14.863, 24.165], [2.434, 17.349, 22.063], [4.707, 15.933, 20.237], [0.155, 18.761, 23.891], [0.161, 21.328, 21.954], [2.439, 19.908, 20.112], [2.438, 22.628, 23.843], [2.44, 25.338, 22.066], [4.716, 24.057, 20.145], [0.003, 19.179, 16.412], [-0.005, 14.45, 16.401], [0.002, 9.694, 16.412], [-0.002, 4.956, 16.412], [-0.002, 0.249, 16.376], [2.275, 2.946, 16.794], [2.276, 21.925, 16.791], [2.282, 17.177, 16.809], [2.272, 12.445, 16.777], [2.281, 7.692, 16.812], [2.278, 16.828, 13.765], [2.278, 12.094, 13.765], [2.278, 7.359, 13.765], [2.278, 2.625, 13.765], [2.278, 21.563, 13.765], [0.0, 0.584, 13.368], [0.0, 19.522, 13.368], [0.0, 14.787, 13.368], [0.0, 10.053, 13.368], [0.0, 5.318, 13.368], [0.0, 14.719, 9.861], [0.0, 9.984, 9.861], [0.0, 5.25, 9.861], [0.0, 0.515, 9.861], [0.0, 19.453, 9.861], [2.278, 22.147, 10.264], [2.278, 17.412, 10.264], [2.278, 12.678, 10.264], [2.278, 7.943, 10.264], [2.278, 3.209, 10.264], [2.278, 12.609, 7.243], [2.278, 7.875, 7.243], [2.278, 3.14, 7.243], [2.278, 22.078, 7.243], [2.278, 17.344, 7.243], [0.0, 20.037, 6.826], [0.0, 15.303, 6.826], [0.0, 10.568, 6.826], [0.0, 5.834, 6.826], [0.0, 1.099, 6.826]]}}], "notes_on_the_results": {"notes": ["in the first cell, the slab no longer has its crystal's structure, since two of its planes that were built 0.21 Å apart are now nearly level (0.02 Å apart)", "in the second cell, the slab no longer has its crystal's structure, since two of its planes that were built 0.21 Å apart have changed places, and lie 0.40 Å apart", "a negative electron barrier means that there is none, and its size is overstated, by up to 0.62 eV, since in the slab's own method, which has no spin–orbit coupling, that band begins to fill so much later"]}, "run_times": ["starting structure from the learned potential PET-MAD, 2 runs (48 to 58 atoms): 19 to 27 s each on 16 vCPUs (AMD EPYC, Intel Xeon).", "r²SCAN+rVV10 relaxation in our DFT code, 2 runs (48 to 58 atoms): 1,378 to 2,026 s each on 16 vCPUs (AMD EPYC).", "r²SCAN+rVV10 single point in our DFT code, 2 runs (48 to 58 atoms): 129 to 181 s each on 16 vCPUs (AMD EPYC).", "r²SCAN+rVV10 single points on the whole and its two parts in our DFT code, 2 runs (48 to 58 atoms): 222 to 323 s each on 16 vCPUs (AMD EPYC).", "HSE06 run on the free sheet of PbI₂ for its spin–orbit shifts, without the coupling, started from r²SCAN, in our DFT code (3 atoms): 760 s on 16 vCPUs (Intel Xeon).", "HSE06 run on the free sheet of PbI₂ for its spin–orbit shifts, with the coupling, started from r²SCAN, in our DFT code (3 atoms): 3,174 s on 16 vCPUs (Intel Xeon)."]}